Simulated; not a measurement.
{"material": "Bi₂Te₂S on GeH", "family": "stacked monolayers of unlike semiconductors", "design": {"first": "GeH", "second": "Bi2Te2S"}, "what": "The band offsets of one monolayer on another. The barrier for an electron is the second sheet's conduction edge less the first's, and for a hole the first's valence edge less the second's. Where a sheet's two faces are of different elements, the one named last faces the other sheet. A polar sheet's free structure may be given either way up. No sheet's stability was tested. Structures are Cartesian, in Å.", "method": "The programs are VASP 6.6.1 (our patched build r9) and our DFT code, both without spin polarisation. Each free sheet is relaxed in r²SCAN+rVV10 in VASP, within its structure type, after a rough relaxation in PBEsol. Its band edges against the vacuum are from HSE06 in VASP, plus a shift by spin–orbit coupling. Its r²SCAN edges, which are given for comparison, are also VASP's, without the coupling. For GeH, the spin–orbit shift is from r²SCAN in VASP. For Bi₂Te₂S, the spin–orbit shift is the difference between HSE06's bands with and without the coupling, in our DFT code. That sheet's bands are then interpolated onto a finer k-mesh, with the help of r²SCAN's bands with the coupling, also from our DFT code. A slightly strained common cell gives the spacing, the binding and the dipole that joining makes, which is added to the offsets. The stack is relaxed in r²SCAN+rVV10 in VASP, with no dipole correction, and then in our DFT code, with a dipole correction, to forces of 0.03 eV/Å. Its binding and dipole are from single points in r²SCAN+rVV10 in our DFT code, with a dipole correction and without spin–orbit coupling. The common cell stands for a twisted or incommensurate stack, on which the spacing and binding depend. The sheets' mixing of states and screening of each other are left out, as are excitons, and an alloy is one ordered cell. The check against measurements used only VASP, with spin–orbit shifts from r²SCAN, so the steps in our DFT code are untested against measurement.", "check_against_measurements": {"summary": "No barrier for electrons was scored against a measurement in this family. Five between dichalcogenides of Mo, W or Pt were missed by 0.07 eV on average (Baranowski 2017, Li 2021, Catanzaro 2023, Zhao 2024, Zhang 2025). The one that was found for another sheet, from MoS₂ into BN, is converted from two measurements for holes that disagree (Xing 2020, Huberich 2026), and the calculation is 1.3 eV under their mean. The barrier for holes failed its check, mostly through doubtful measurements that it missed by up to 2.8 eV, as from WSe₂ into SnS₂ (Zribi 2019). It was 0.4 to 0.5 eV too small into BN from three dichalcogenides (Ulstrup 2019, Sushko 2020, Magorrian 2022), and 0.4 too large from MoSe₂ into PbI₂ (Xiao 2020). From WS₂ into GaS it is 0.97 eV, against 0.58 for stoichiometric GaS and 0.92 for a sulphur-poor film (Lu 2021). The least change below is a guess from those misses. No binding energy was checked.", "properties": {"barrier for electrons": {"bar": "unchecked", "least_change_taken_as_resolved": "0.6 eV"}}, "failed": {"barrier for holes": "an error in a change of 1.12 eV, against a bar of 0.35 and 1.07 for predicting no change, mostly through three doubtful measurements among nine"}}, "caution": "Some of these results are doubtful; see the notes after them.", "first": {"name": "GeH", "formula": "GeH", "structure_type": "a honeycomb capped on both sides", "edges_against_the_facing_vacuum_eV": {"r2SCAN": {"valence": -5.007, "conduction": -3.434}, "HSE06": {"valence": -5.224, "conduction": -3.176}, "HSE06_with_spin_orbit_shift": {"valence": -5.13, "conduction": -3.178}}, "edges_in_this_cell's_zone": ["Γ", "Γ"], "gap_eV": 1.952, "least_direct_gap_eV": 1.952, "vacuum_rise_from_far_to_facing_side_eV": -0.0, "before_relaxing": {"symbols": ["H", "Ge", "Ge", "H"], "cell": [[4.008, 0.0, 0.0], [-2.004, 3.47103, 0.0], [0.0, 0.0, 17.656641]], "positions": [[0.0, 0.0, 7.0], [0.0, 0.0, 8.51], [-0.0, 2.31402, 9.146641], [-0.0, 2.31402, 10.656641]]}, "relaxed": {"symbols": ["H", "Ge", "Ge", "H"], "cell": [[3.999243, 0.0, 0.0], [-1.999622, 3.463446, 0.0], [0.0, 0.0, 17.814581]], "positions": [[0.0, 0.0, 7.0], [0.0, 0.0, 8.537005], [0.0, 2.308964, 9.277576], [0.0, 2.308964, 10.814581]]}}, "second": {"name": "Bi2Te2S", "formula": "Bi2Te2S", "structure_type": "five planes, like Bi₂Te₃", "edges_against_the_facing_vacuum_eV": {"r2SCAN": {"valence": -5.664, "conduction": -4.424}, "HSE06": {"valence": -5.842, "conduction": -4.404}, "HSE06_with_spin_orbit_shift": {"valence": -5.607, "conduction": -5.032}}, "edges_in_this_cell's_zone": ["0.12 Å⁻¹ from Γ", "Γ"], "gap_eV": 0.576, "least_direct_gap_eV": 0.724, "vacuum_rise_from_far_to_facing_side_eV": 0.0, "before_relaxing": {"symbols": ["Te", "Bi", "S", "Bi", "Te"], "cell": [[4.5, 0.0, 0.0], [-2.25, 3.897114, 0.0], [0.0, 0.0, 18.231097]], "positions": [[0.0, 0.0, 7.0], [0.0, 2.598076, 8.5], [2.25, 1.299038, 9.115549], [0.0, 0.0, 9.731097], [0.0, 2.598076, 11.231097]]}, "relaxed": {"symbols": ["Te", "Bi", "S", "Bi", "Te"], "cell": [[4.242655, 0.0, 0.0], [-2.121328, 3.674247, 0.0], [0.0, 0.0, 21.050007]], "positions": [[0.0, 0.0, 7.0], [0.0, 2.449498, 8.779352], [2.121328, 1.224749, 10.525004], [-0.0, 0.0, 12.270655], [0.0, 2.449498, 14.050007]]}}, "alignment": "type II, with electrons in Bi₂Te₂S and holes in GeH, 0.11 eV apart", "barriers_from_first_into_second_eV": {"electron": -1.839, "hole": 0.463}, "stack": {"principal_strains": [[0.0097, 0.0097], [-0.0094, -0.0094]], "spacing_A": 2.664, "rigid_binding_meV_per_A2": 9.09, "rise_of_second_sheet_by_the_dipole_eV": 0.015, "before_relaxing": {"symbols": ["H", "Ge", "Ge", "H", "H", "Ge", "Ge", "H", "H", "Ge", "Ge", "H", "H", "Ge", "Ge", "H", "H", "Ge", "Ge", "H", "H", "Ge", "Ge", "H", "H", "Ge", "Ge", "H", "H", "Ge", "Ge", "H", "H", "Ge", "Ge", "H", "H", "Ge", "Ge", "H", "H", "Ge", "Ge", "H", "H", "Ge", "Ge", "H", "H", "Ge", "Ge", "H", "Te", "Bi", "S", "Bi", "Te", "Te", "Bi", "S", "Bi", "Te", "Te", "Bi", "S", "Bi", "Te", "Te", "Bi", "S", "Bi", "Te", "Te", "Bi", "S", "Bi", "Te", "Te", "Bi", "S", "Bi", "Te", "Te", "Bi", "S", "Bi", "Te", "Te", "Bi", "S", "Bi", "Te", "Te", "Bi", "S", "Bi", "Te", "Te", "Bi", "S", "Bi", "Te", "Te", "Bi", "S", "Bi", "Te", "Te", "Bi", "S", "Bi", "Te"], "cell": [[14.558893, 0.0, 0.0], [-7.279447, 12.608371, 0.0], [0.0, 0.0, 27.735588]], "positions": [[-3.359745, 11.638496, 7.0], [-3.359745, 11.638496, 8.537005], [-1.679873, 10.022038, 9.277576], [-1.679873, 10.022038, 10.814581], [0.559957, 10.668622, 7.0], [0.559957, 10.668622, 8.537005], [2.239829, 9.052164, 9.277576], [2.239829, 9.052164, 10.814581], [4.479659, 9.698747, 7.0], [4.479659, 9.698747, 8.537005], [6.159531, 8.082289, 9.277576], [6.159531, 8.082289, 10.814581], [8.399361, 8.728872, 7.0], [8.399361, 8.728872, 8.537005], [10.079233, 7.112414, 9.277576], [10.079233, 7.112414, 10.814581], [-2.23983, 7.758998, 7.0], [-2.23983, 7.758998, 8.537005], [-0.559958, 6.14254, 9.277576], [-0.559958, 6.14254, 10.814581], [1.679872, 6.789123, 7.0], [1.679872, 6.789123, 8.537005], [3.359744, 5.172665, 9.277576], [3.359744, 5.172665, 10.814581], [5.599574, 5.819248, 7.0], [5.599574, 5.819248, 8.537005], [7.279446, 4.20279, 9.277576], [7.279446, 4.20279, 10.814581], [9.519276, 4.849374, 7.0], [9.519276, 4.849374, 8.537005], [11.199148, 3.232915, 9.277576], [11.199148, 3.232915, 10.814581], [-1.119915, 3.879499, 7.0], [-1.119915, 3.879499, 8.537005], [0.559957, 2.263041, 9.277576], [0.559957, 2.263041, 10.814581], [2.799787, 2.909624, 7.0], [2.799787, 2.909624, 8.537005], [4.479659, 1.293166, 9.277576], [4.479659, 1.293166, 10.814581], [6.719489, 1.939749, 7.0], [6.719489, 1.939749, 8.537005], [8.399361, 0.323291, 9.277576], [8.399361, 0.323291, 10.814581], [10.639191, 0.969875, 7.0], [10.639191, 0.969875, 8.537005], [5.039616, 11.961788, 9.277576], [5.039616, 11.961788, 10.814581], [0.0, 0.0, 7.0], [0.0, 0.0, 8.537005], [-5.599575, 10.991913, 9.277576], [-5.599575, 10.991913, 10.814581], [11.22917, 2.271395, 20.735588], [10.015928, 0.17, 18.956236], [8.802687, 2.271396, 17.210584], [11.22917, 2.271395, 15.464933], [10.015928, 0.17, 13.685581], [7.589446, 8.575581, 20.735588], [6.376205, 6.474186, 18.956236], [5.162964, 8.575581, 17.210584], [7.589446, 8.575581, 15.464933], [6.376205, 6.474186, 13.685581], [7.589446, 4.37279, 20.735588], [6.376205, 2.271395, 18.956236], [5.162964, 4.372791, 17.210584], [7.589446, 4.37279, 15.464933], [6.376205, 2.271395, 13.685581], [7.589447, 0.17, 20.735588], [-0.903242, 10.676976, 18.956236], [5.162964, 0.17, 17.210584], [7.589447, 0.17, 15.464933], [-0.903242, 10.676976, 13.685581], [3.949723, 10.676976, 20.735588], [2.736482, 8.575581, 18.956236], [1.52324, 10.676976, 17.210584], [3.949723, 10.676976, 15.464933], [2.736482, 8.575581, 13.685581], [3.949723, 6.474186, 20.735588], [2.736482, 4.372791, 18.956236], [1.52324, 6.474186, 17.210584], [3.949723, 6.474186, 15.464933], [2.736482, 4.372791, 13.685581], [3.949723, 2.271395, 20.735588], [2.736482, 0.17, 18.956236], [1.52324, 2.271396, 17.210584], [3.949723, 2.271395, 15.464933], [2.736482, 0.17, 13.685581], [0.31, 8.575581, 20.735588], [-0.903242, 6.474186, 18.956236], [-2.116483, 8.575581, 17.210584], [0.31, 8.575581, 15.464933], [-0.903242, 6.474186, 13.685581], [0.31, 4.37279, 20.735588], [-0.903241, 2.271395, 18.956236], [-2.116483, 4.372791, 17.210584], [0.31, 4.37279, 15.464933], [-0.903241, 2.271395, 13.685581], [0.31, 0.17, 20.735588], [6.376205, 10.676976, 18.956236], [12.44241, 0.17, 17.210584], [0.31, 0.17, 15.464933], [6.376205, 10.676976, 13.685581], [-3.329724, 10.676976, 20.735588], [-4.542965, 8.575581, 18.956236], [-5.756206, 10.676976, 17.210584], [-3.329724, 10.676976, 15.464933], [-4.542965, 8.575581, 13.685581], [-3.329723, 6.474186, 20.735588], [10.015928, 4.372791, 18.956236], [8.802687, 6.474186, 17.210584], [-3.329723, 6.474186, 15.464933], [10.015928, 4.372791, 13.685581]]}, "relaxed": {"symbols": ["H", "Ge", "Ge", "H", "H", "Ge", "Ge", "H", "H", "Ge", "Ge", "H", "H", "Ge", "Ge", "H", "H", "Ge", "Ge", "H", "H", "Ge", "Ge", "H", "H", "Ge", "Ge", "H", "H", "Ge", "Ge", "H", "H", "Ge", "Ge", "H", "H", "Ge", "Ge", "H", "H", "Ge", "Ge", "H", "H", "Ge", "Ge", "H", "H", "Ge", "Ge", "H", "Te", "Bi", "S", "Bi", "Te", "Te", "Bi", "S", "Bi", "Te", "Te", "Bi", "S", "Bi", "Te", "Te", "Bi", "S", "Bi", "Te", "Te", "Bi", "S", "Bi", "Te", "Te", "Bi", "S", "Bi", "Te", "Te", "Bi", "S", "Bi", "Te", "Te", "Bi", "S", "Bi", "Te", "Te", "Bi", "S", "Bi", "Te", "Te", "Bi", "S", "Bi", "Te", "Te", "Bi", "S", "Bi", "Te", "Te", "Bi", "S", "Bi", "Te"], "cell": [[14.558893, 0.0, 0.0], [-7.279447, 12.608371, 0.0], [0.0, 0.0, 27.746146]], "positions": [[-3.467653, 11.781475, 7.173872], [-3.353934, 11.710435, 8.705997], [-1.642082, 10.04335, 9.216679], [-1.585164, 9.924768, 10.748519], [0.569996, 10.852973, 6.956791], [0.57969, 10.753862, 8.489591], [2.249219, 9.107932, 9.169386], [2.142949, 9.05356, 10.702274], [4.663635, 9.84135, 7.119602], [4.542906, 9.777503, 8.650929], [6.19007, 8.152298, 9.434844], [6.146064, 8.173451, 10.971195], [8.421188, 8.846912, 7.203454], [8.442349, 8.789158, 8.74029], [10.157068, 7.148311, 9.333632], [10.29859, 7.131886, 10.864553], [-2.317997, 7.808511, 6.907483], [-2.224611, 7.802736, 8.440233], [-0.500097, 6.206593, 9.113664], [-0.448088, 6.274088, 10.649025], [1.811564, 6.823288, 6.858417], [1.744244, 6.847017, 8.392106], [3.389025, 5.26971, 9.273642], [3.297287, 5.382078, 10.804303], [5.775272, 5.896766, 7.153739], [5.674865, 5.887178, 8.68803], [7.325145, 4.264323, 9.472355], [7.335848, 4.284288, 11.009638], [9.508418, 4.822177, 7.151456], [9.554252, 4.877064, 8.687186], [11.262848, 3.283143, 9.393921], [11.331873, 3.301242, 10.929681], [-1.097034, 3.753535, 7.043964], [-1.07606, 3.894063, 8.574185], [0.617024, 2.347172, 9.413531], [0.636842, 2.459618, 10.946227], [2.868563, 2.896566, 7.125549], [2.852794, 2.96377, 8.66122], [4.509859, 1.356065, 9.452879], [4.483228, 1.371384, 10.989828], [6.718455, 2.055637, 7.194361], [6.74496, 2.011564, 8.731207], [8.41167, 0.353934, 9.37643], [8.363196, 0.246033, 10.909452], [10.692457, 0.991695, 7.178557], [10.671212, 1.015257, 8.715997], [5.056199, 12.015723, 9.481667], [4.986923, 11.987748, 11.016749], [0.047226, 0.004654, 7.278117], [0.04086, 0.046966, 8.816551], [-5.553323, 11.031323, 9.519932], [-5.517251, 10.98997, 11.055712], [11.197521, 2.223204, 20.669083], [9.981416, 0.124122, 18.874182], [8.76861, 2.226714, 17.131733], [11.190058, 2.229984, 15.350029], [9.993862, 0.122032, 13.554674], [7.554043, 8.530152, 20.664999], [6.342057, 6.421011, 18.876772], [5.130067, 8.5198, 17.10782], [7.552128, 8.525992, 15.346062], [6.33844, 6.40927, 13.5549], [7.553681, 4.325619, 20.676812], [6.344325, 2.223727, 18.87903], [5.129058, 4.316707, 17.126185], [7.552089, 4.322877, 15.35061], [6.351511, 2.221553, 13.549873], [7.559913, 0.118617, 20.672157], [-0.935161, 10.632665, 18.875214], [5.13872, 0.123752, 17.117467], [7.567249, 0.125823, 15.352933], [-0.919687, 10.641059, 13.565329], [3.91851, 10.624767, 20.664883], [2.703743, 8.525209, 18.875725], [1.500673, 10.6305, 17.111486], [3.926168, 10.62537, 15.346817], [2.711333, 8.511417, 13.56713], [3.911337, 6.421239, 20.668896], [2.702408, 4.320709, 18.876009], [1.486459, 6.418231, 17.108743], [3.913291, 6.412897, 15.358001], [2.691367, 4.309094, 13.56183], [3.910509, 2.218763, 20.669545], [2.703925, 0.122492, 18.870615], [1.48704, 2.21712, 17.103439], [3.917961, 2.217271, 15.348821], [2.705668, 0.13377, 13.545934], [0.277624, 8.526396, 20.666076], [-0.941043, 6.42577, 18.876266], [-2.152712, 8.536599, 17.107325], [0.279612, 8.528867, 15.361255], [-0.947953, 6.432734, 13.569711], [0.270302, 4.324501, 20.665785], [-0.94081, 2.223267, 18.871079], [-2.159846, 4.330223, 17.113654], [0.265842, 4.319453, 15.354082], [-0.96067, 2.223492, 13.550957], [0.274796, 0.120718, 20.660382], [6.340974, 10.627927, 18.869786], [12.409313, 0.125252, 17.104099], [0.273891, 0.120743, 15.338147], [6.351174, 10.617096, 13.54128], [-3.362688, 10.630185, 20.664483], [-4.579021, 8.527193, 18.873397], [-5.791532, 10.630117, 17.098811], [-3.36148, 10.638155, 15.349526], [-4.576904, 8.544404, 13.555012], [-3.364861, 6.431996, 20.668877], [9.976848, 4.324492, 18.877629], [8.763111, 6.425647, 17.120741], [-3.373314, 6.436985, 15.354238], [9.968242, 4.337924, 13.553836]]}}, "notes_on_the_results": {"warnings": ["Whatever its alignment is said to be, the junction has next to no gap, by HSE06's or r²SCAN's edges or at the k-points of the strained stack. Electrons can then cross between the sheets, which the stack's coarse k-mesh counts badly, so the dipole, the barriers and the type of alignment are unreliable.", "In this cell GeH ripples by 0.4 Å from crest to trough, in r²SCAN+rVV10. The spacing is between the faces' mean heights, and the binding is against the sheets held in that shape."]}, "run_times": ["HSE06 bands of a free sheet in our DFT code, on 12×12 k-points (5 atoms): 15 s on 16 vCPUs (AMD EPYC).", "HSE06 bands of a free sheet with spin–orbit coupling in our DFT code, on 12×12 k-points (5 atoms): 1,096 s on 16 vCPUs (Intel Xeon).", "r²SCAN bands of a free sheet with spin–orbit coupling in our DFT code, on 24×24 k-points (5 atoms): 25 s on 16 vCPUs (Intel Xeon).", "relaxation in r²SCAN+rVV10, in our DFT code (112 atoms): 186 s on 16 vCPUs (AMD EPYC).", "single point in r²SCAN+rVV10, in our DFT code, 3 runs (52 to 112 atoms): 26 to 84 s each on 16 vCPUs (AMD EPYC)."]}